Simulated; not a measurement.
{"formula": "Hg3H2As2O8", "space_group": "C2/c", "property": "band gap under pressure", "method": {"name": "r²SCAN+rVV10, from cells of slightly less and more volume with the shape and atoms relaxed, at 0 K", "program": "dft", "known_error": "In our tests of r²SCAN on nine mostly stiff crystals without moments, the gap's dE/d ln V was on average 1.0 eV from the measured one and its dE/dP 7 meV per GPa, though a soft crystal's error per GPa can be many times that."}, "notes": ["Its molecules, chains or layers are only weakly bound to one another, so the modulus, and any slope per GPa, is rough.", "The slopes leave out spin–orbit coupling, which can change them.", "The remaining notes are on the crystal's structure and ground state.", "The gap in r²SCAN+rVV10 is typically 20 to 30% too narrow, by our tests."], "structure": {"cell": {"a": 12.972, "b": 8.022, "c": 9.511, "beta": 126.44}, "sites": [["Hg", "4e", 0, 0.253, 0.25], ["Hg", "8f", 0.0698, 0.3505, 0.9162], ["H", "8f", 0.1476, 0.0389, 0.8282], ["As", "8f", 0.198, 0.0781, 0.6337], ["O", "8f", 0.1046, 0.0154, 0.6983], ["O", "8f", 0.1325, 0.2593, 0.5205], ["O", "8f", 0.1525, 0.3778, 0.1901], ["O", "8f", 0.1991, 0.0733, 0.0137]], "relaxed_in": "r²SCAN+rVV10", "starting_structure": "a calculated one from the Materials Project"}, "values": {"gap_slope_with_pressure_meV_per_GPa": -42.8, "gap_slope_with_log_volume_eV": 1.7, "least_direct_gap_slope_with_log_volume_eV": 1.05, "hydrostatic_bulk_modulus_GPa": 39.7}, "ground_state": {"method": "r²SCAN+rVV10", "program": "dft", "energy_above_hull_meV_per_atom": 4, "band_gap_eV": 2.69, "band_gap_with_spin_orbit_eV": 2.68, "magnetic_order": "none"}, "notes_on_the_results": {"notes": ["With 2% less and more volume (steps of 0.02 in ln V), and the shape and atoms relaxed, the pressure changes by +0.86 and −0.73 GPa, which is a bulk modulus of 39.7 GPa. Each 1% of volume changes a by 0.47%, b by 0.57% and c by 0.19%, and the angles too.", "The r²SCAN+rVV10 gap changes by −34 meV when squeezed and by +34 meV when stretched, so dE/d ln V is 1.70 eV and dE/dP is −42.8 meV per GPa.", "The least direct gap changes by −21 meV when squeezed and by +21 meV when stretched, so its dE/d ln V is 1.05 eV and its dE/dP is −26.5 meV per GPa."]}, "run_times": {"this_property": ["r²SCAN+rVV10 relaxation in a fixed cell, 9 runs (30 atoms, 100 k-points): from 13 s (2 steps) to 57 s (4 steps) on 16 vCPUs, summing to 5.8 min.", "r²SCAN+rVV10 single point with band energies, 3 runs (30 atoms, 3×3×3 k-mesh): from 8 s to 10 s (both of those: bands at 36 k-points) on 16 vCPUs (AMD EPYC), summing to 27 s.", "Together these used 1.7 vCPU-hours."]}}